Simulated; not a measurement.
{"formula": "Cu3B7O13I", "space_group": "F-43c", "property": "electric field gradients and quadrupole couplings", "method": {"name": "r²SCAN+U (U = 3 eV on Cu)", "program": "dft", "known_error": "In our tests on 74 crystals, none a known magnet or with a U, 83 quadrupole couplings lay typically 10% from the measured ones, but small ones can be far off, and in four salts with nearly degenerate d orbitals Fe's Mössbauer splittings were mostly 1.6 to 3 times too large."}, "notes": ["The gradients are for atoms at rest. Vzz is the tensor's principal value of largest size. A coupling is the size of eQVzz/h, for the isotope's tabulated quadrupole moment Q (Stone, IAEA, INDC(NDS)-0833, 2021). A site's number counts its element's sites in the structure's order.", "Spin–orbit coupling is left out, which can move the gradients at and beside I. In our tests it moved some heavy elements' by next to nothing, and Bi's in Bi₂Se₃ by over half.", "The gradients are those of the magnetic state, whose order, uneven filling of the orbitals or slight distortion can give a site a gradient or an asymmetry that the structure's symmetry forbids. Where it makes a site's atoms differ, the largest is given. An NQR line leaves out the hyperfine field of that order, which would split it.", "The remaining notes are on the crystal's structure and ground state.", "In our tests on ten oxides and oxychlorides of divalent Cu, the gap in r²SCAN with a U missed measured ones by 0.4 eV on average, and was from 1.0 too narrow to 0.4 too wide.", "With spin–orbit coupling a gap in r²SCAN+U is usually too narrow, so it needn't be nearer the real one than the gap without.", "r²SCAN+U can choose the wrong magnetic order, or give one to a crystal that really has none."], "caution": "The crystal's structure or ground state is in some doubt; see the notes after the results.", "structure": {"cell": {"a": 12.014}, "sites": [["Cu", "24c", 0, 0.25, 0.25], ["B", "24d", 0.25, 0, 0], ["B", "32e", 0.0807, 0.0807, 0.0807], ["O", "8a", 0, 0, 0], ["O", "96h", 0.0176, 0.0984, 0.1801], ["I", "8b", 0.25, 0.25, 0.25]], "relaxed_in": "r²SCAN+U (U = 3 eV on Cu)", "starting_structure": "a measured one from the Crystallography Open Database"}, "values": {"sites": {"Cu": {"Vzz_1e21_V_per_m2": -22.1, "asymmetry": 0.0, "Vzz_axis": "along ⟨100⟩", "isotope": "63Cu", "quadrupole_coupling_size_MHz": 118, "highest_NQR_line_MHz": 58.8}, "B1": {"Vzz_1e21_V_per_m2": -0.042, "asymmetry": 0.0, "isotope": "11B", "quadrupole_coupling_size_MHz": 0.041, "highest_NQR_line_MHz": 0.021}, "B2": {"Vzz_1e21_V_per_m2": 1.35, "asymmetry": 0.0, "isotope": "11B", "quadrupole_coupling_size_MHz": 1.32, "highest_NQR_line_MHz": 0.66}, "O1": {"Vzz_1e21_V_per_m2": 0.0}, "O2": {"Vzz_1e21_V_per_m2": -11.2, "asymmetry": 0.29, "isotope": "17O", "quadrupole_coupling_size_MHz": 6.91, "highest_NQR_line_MHz": 2.04}, "I": {"Vzz_1e21_V_per_m2": 0.027, "asymmetry": 0.0, "isotope": "127I", "quadrupole_coupling_size_MHz": 0.453, "highest_NQR_line_MHz": 0.136}}}, "ground_state": {"method": "r²SCAN+U", "program": "dft", "energy_above_hull_meV_per_atom": 12, "magnetic_order": "antiferromagnetic"}, "notes_on_the_results": {"notes": ["Among the atoms of Cu, Vzz lies along 3 different directions.", "By Löwdin's projections, Cu's d orbitals hold 9.23 electrons, and dxy + dx²−y² − (dxz + dyz)/2 − dz² is −0.72, with z along the axis of Vzz. These counts move charge from anions to cations, so they compare only between sites with like neighbours, and to about 0.03 electron. A positive imbalance makes Vzz more positive, but uneven p orbitals, which aren't counted, often outweigh it.", "The remaining notes are on the crystal's structure and ground state.", "In rougher runs, whose k-points may differ, another magnetic order lies only 1.8 meV per Cu above the one that is given, and has a gap in r²SCAN+U that is about 0.4 eV narrower.", "The electrons with a U may settle in several states, and this is the lowest that a search found in this cell.", "The ground state's band edges weren't searched for again with spin–orbit coupling, so its gap with that may be too wide."]}, "run_times": {"this_property": ["r²SCAN+U single point with electric field gradients (48 atoms, 5×5×5 k-mesh, spin-polarised): 93 s on 16 vCPUs (AMD EPYC).", "r²SCAN+U single point (48 atoms, 5×5×5 k-mesh, spin-polarised): 1.9 min on 16 vCPUs (AMD EPYC).", "Together these used 55 vCPU-minutes."]}}